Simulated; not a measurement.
{"formula": "Mn2Ga2Sn", "space_group": "C2/m", "property": "plasma frequency and Fermi velocity", "method": {"name": "r²SCAN", "program": "The DFT code and BoltzTraP2 26.3.1", "known_error": "In our tests on 28 metals, its plasma frequencies missed the measured ones by 13% in the median and were mostly too high, most of all in the magnets Fe and FeSn, at 1.7 and 2.6 times the measured."}, "notes": ["BoltzTraP2 interpolated the bands from 2380 irreducible k-points. The sums over the Fermi surface are at 300 K, without spin–orbit coupling. The plasma frequency is Drude's, unscreened. All electrons are taken to have one mean free path λ, which isn't calculated. Correlations that make electrons heavier are left out.", "These are the figures of the magnetic order that is given, and can change much with that order.", "The remaining notes are on the crystal's structure and ground state.", "r²SCAN puts grey tin, the reference for Sn, about 0.1 eV per atom too far below white tin, the metal (against the real difference in Mehl et al., arXiv:2010.07168). So a metal's formation energy can be about 0.1 eV too high for each Sn atom, as our fit to measured intermetallics also finds, with a wide scatter. That changes its energy above the hull only where elemental Sn is a competing phase.", "A non-collinear magnetic order, of which none was calculated, may be lower.", "r²SCAN can give a metal moments that are too large, or that the real one lacks, and can choose the wrong order.", "r²SCAN's large moments on Mn made several metals' volumes over 5% too large in our tests."], "caution": "The crystal's structure or ground state is in some doubt; see the notes after the results.", "values": {"plasma_frequency_eV": 3.19, "rms_fermi_velocity_1e5_m_per_s": 4.6, "resistivity_times_mean_free_path_1e-16_ohm_m2": 23.5, "lowest_plasma_frequency_eV": 2.6, "highest_plasma_frequency_eV": 3.46, "resistivity_times_mean_free_path_along_best_axis_1e-16_ohm_m2": 20.2, "resistivity_times_mean_free_path_along_worst_axis_1e-16_ohm_m2": 35.1}, "structure": {"cell": {"a": 8.183, "b": 4.295, "c": 5.103, "beta": 94.6}, "sites": [["Mn", "4i", 0.3304, 0, 0.1343], ["Ga", "4i", 0.3359, 0, 0.6298], ["Sn", "2a", 0, 0, 0]], "relaxed_in": "r²SCAN", "starting_structure": "a guess, made by putting other elements into a known structure and scaling its cell"}, "ground_state": {"method": "r²SCAN", "program": "dft", "energy_above_hull_meV_per_atom": 168, "magnetic_order": "antiferromagnetic"}, "notes_on_the_results": {"notes": ["The plasma frequency is 3.46 eV at 12° from the normal to the bc plane, 3.42 along b and 2.60 at 12° from c, with a root mean square of 3.19.", "The resistivity times λ is 20.2 × 10⁻¹⁶ Ω m² along b, 20.2 at 10° from the normal to the bc plane and 35.1 at 10° from c, with a harmonic mean of 23.5.", "The remaining notes are on the crystal's structure and ground state.", "The crystal's relaxation began in space group P-3m1 with 5 atoms in the primitive cell, and didn't keep that symmetry.", "Against the structure on which the magnetic orders were first compared, the lowest one's relaxation strains the crystal by up to 8.1% and shifts atoms by up to 0.04 Å."]}, "run_times": {"this_property": ["r²SCAN single point with band energies, 9 runs (10 atoms, 480 k-points, spin-polarised): from 17 s (bands at 119 k-points) to 44 s (bands at 794 k-points) on 16 vCPUs (AMD EPYC), summing to 4.9 min.", "BoltzTraP2, band interpolation and Boltzmann transport, 4 runs (10 atoms, 12 bands): from 5 s (119 irreducible k-points) to 23 s (2,380 irreducible k-points) on 4 vCPUs (AMD EPYC), summing to 43 s.", "Together these used 81 vCPU-minutes."]}}